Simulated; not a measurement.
{"formula": "Ba2GaSn3", "space_group": "Cm", "property": "surface energy and work function", "of": {"face": "(1 0 0)", "terminations": ["half a plane of Ba, with Ba at 0.09 Å and Ga at 2.18 Å beneath it as cut", "half a plane of Ba, with Sn at 2.26 Å beneath it as cut"]}, "method": {"name": "r²SCAN on a slab", "program": "dft", "known_error": "In our r²SCAN tests, work functions were 0.2 eV too low on average and up to 0.7 (37 faces of 16 crystals), and five elements' mean surface energies within 21% of measurement; compounds' are untested."}, "notes": ["The surface stress is rough: in our test on one face of a metal, it went from 0.8 to 1.9 N/m with the mesh and the thickness.", "The cut leaves half of one plane on each side, and a face that ends in a whole plane can have very different values.", "The cut breaks 20.0 Ba–Sn (3.51 to 4.14 Å) and 2.7 Ba–Ga (3.46 Å) bonds per nm², for the two new faces together.", "The slab's two sides differ, so its energy and stress are their means, and any pair of numbers is in the order of the terminations.", "The slab is bare and stoichiometric. A learned potential (PET-OMat) chose its cut and starting positions, from which r²SCAN relaxed it, with its middle held. A reconstruction may have been missed, and no other thickness was tried.", "The values leave out spin–orbit coupling."], "structure": {"cell": {"a": 13.53, "b": 4.649, "c": 8.065, "beta": 126.5}, "sites": [["Ba", "2a", 0, 0, 0], ["Ba", "2a", 0.4919, 0, 0.4991], ["Ga", "2a", 0.192, 0, 0.8651], ["Sn", "2a", 0.2842, 0, 0.6391], ["Sn", "2a", 0.7014, 0, 0.3718], ["Sn", "2a", 0.776, 0, 0.0972]], "relaxed_in": "r²SCAN", "starting_structure": "a calculated one from the Alexandria database", "slab": {"atoms": 36, "thickness_A": 16.3, "surface_cell": {"a": 8.06, "b": 9.3, "gamma": 90.0}}}, "values": {"mean_surface_energy_J_per_m2": 0.72, "work_function_eV": [2.2, 2.21], "mean_tensile_surface_stress_averaged_over_directions_N_per_m": 0.2, "outer_atoms_move_out_from_slab_middle_A": [{"Ba": -0.35}, {"Ba": -0.5}]}, "ground_state": {"method": "r²SCAN", "program": "dft", "energy_above_hull_meV_per_atom": 18, "magnetic_order": "none"}, "notes_on_the_results": {"notes": ["Another cut of this face gives 0.74 J/m², as the mean of its two sides."]}, "run_times": {"this_property": ["The learned potential PET-OMat, first guess at the structure, which DFT may not use (6 atoms): 7 s on 4 vCPUs (AMD EPYC).", "The learned potential PET-OMat, screening and relaxations of candidate slabs, 4 runs (at most 112 atoms): from 34 s (1 face) to 2.6 min (14 faces) on 16 vCPUs (AMD EPYC), summing to 5.2 min.", "r²SCAN relaxation in a fixed cell, 6 runs (cell with vacuum): from 30 s (12 atoms, 64 k-points, 5 steps) to 2.6 min (36 atoms, 20 k-points, 6 steps) on 16 vCPUs (Intel Xeon), summing to 6.0 min.", "r²SCAN single point, 10 runs: from 21 s (12 atoms, 144 k-points, cell with vacuum) to 95 s (36 atoms, 42 k-points, cell with vacuum) on 16 vCPUs (Intel Xeon), summing to 9.7 min.", "Together these used 5.6 vCPU-hours.", "These runs were for 6 cuts of its faces together."]}}